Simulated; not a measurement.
{"step": "Ir(acac)(CO)2* → Ir(CH3C(O)CC(CH3)O)(CO)2* + H*", "covered_by": "Si*, 12 in the cell, or 7.4 a nm²", "abbreviations": {"acac": "acetylacetonate, C5H7O2"}, "face": "Ir(111)", "about": "Part of a network of reactions for the thermal atomic layer deposition of Ir on itself. The slab was cut from the crystal at rev-vdW-DF2's lattice (a = 3.859 Å), and is 11.1 Å thick, with its lowest 67% of atoms held. In rev-vdW-DF2's tests of this slab with Cl, CO and an adatom, a finer k-mesh than the energies' moved an energy of adsorption by up to 0.02 eV (1.0%), a wider cell (where the site was the same) by 0.05 eV (2.3%), and more held layers by 0.06 eV (2.9%), where the percentages are of those energies' mean size.", "method": "Plane-wave PAW DFT in our DFT code. rev-vdW-DF2 made the structures and vibrations, from starts that learned potentials proposed, and r²SCAN+rVV10, optB88-vdW and RPBE are single points on those structures. optB88-vdW is close kin to rev-vdW-DF2, so their agreement shows little. RPBE has no dispersion, so it binds large fragments too weakly, to the slab and to each other. A star marks what is adsorbed. Energies are electronic, with no zero-point energy unless they say so. PET-MAD ran with D3 dispersion. The slab is Ir150, with its lowest 100 atoms held, in a cell of 1.61 nm² by 30 Å, with a dipole correction. Its k-mesh is 2×2 shifted for structures and 3×3 shifted for energies, which are extrapolated from a Gaussian smearing of 0.2 eV. Each energy had a search for lower electronic states. rev-vdW-DF2's also tested for a magnet, and the other methods have spin only where it found one. In a bond or a structure the slab's atoms are marked (s) and the layer's (l), and z is from the slab's highest atom under the layer alone. Atoms count as bonded within 1.22 times the sum of their covalent radii plus 0.1 Å, and hollows of different stacking aren't told apart. Wavenumbers are with the slab held still, so by the reduced mass the stretch of a bond to one of its atoms is too low, by up to about half where that atom is much the lighter. The layer is held still too, so the stretch of a heavy atom's bond to one of its light atoms can be several times too low. The layer serves as the surface. Its atoms stay near their places in the lowest arrangement found in which all touch the slab, and none of the slab's moves by over about 1.8 Å. Each energy is taken against that layer alone. Whatever the equation names is added to the whole layer. Whether such a layer would form, or last at a process's temperature, isn't tested here. Each reactant and product is at its lowest found, in a cell of its own with the whole layer.", "the_layer_alone_in_rev-vdW-DF2": {"copies_by_their_bonds": {"Si to 3 Ir": 12}, "contacts_of_bonding_length_between_copies": {"Si–Si": 10}}, "search": "The learned potential PET-MAD began 18 scans and 40 guesses with the bonds half made, and refined the lowest. DFT tried 3 of its lowest paths, and a lower one may exist. Moves between sites are taken to be faster than the step.", "known_errors": ["Against 15 barriers of small molecules on Ru, Rh, Ir and NiAl, derived from measurements (three are those of functionals that match molecular beams, one of them RPBE), the mean absolute error was 0.41 eV (46% of the mean size) in rev-vdW-DF2, 0.50 (55%) in r²SCAN+rVV10, 0.35 (39%) in optB88-vdW and 0.16 (18%) in RPBE. On average rev-vdW-DF2 put the 7 from the gas 0.56 eV (77%) too low, the 5 splittings on the surface 0.29 eV (31%) too low and the 3 recombinations 0.28 eV (22%) too high. In rev-vdW-DF2, 29 differences between them of over 0.2 eV (0.87 on average) were 58% off, and 86% had the right sign. So rev-vdW-DF2 missed our pass mark (0.2 eV and 25%, with differences under 50% off and 85% right in sign). RPBE met it. Trends between faces are barely tested. No measured case had a halogen, a precursor or a large ligand, or was on Mo or a silicide.", "In all 26 whole reactions that were checked against tabulated enthalpies (of metal halides, carbonyls and RuO₄), all four methods put the way from the gaseous precursor to the film too far uphill, by a mean 1.6 to 1.9 eV a molecule (47% to 57% of the mean size). Their spread doesn't show this error, and how it's shared among the steps is unknown.", "That check is of clean faces. Among spectators only two values were checked, water's binding among O on Ru and CO's barrier to burning among O on Rh (with 0.44 of a layer, against the measured 0.5), and the mean absolute error was 0.18 eV (20% of the mean size) in rev-vdW-DF2, 0.33 (37%) in r²SCAN+rVV10, 0.18 (21%) in optB88-vdW and 0.27 (30%) in RPBE. These are too few for a pass.", "A lower arrangement may exist. A fragment that is no step's reactant has seldom had such a start.", "Of 161 random states and tops on covered faces, a search twice as long from another seed found one lower by over 0.1 eV for 29 (18%), by 1.12 eV at most, and only a higher one for 25. It found one for 1 of the 2 that had none.", "In 14 random cases with no spin in the narrower cells, VASP's r²SCAN+rVV10 gave the saddles' heights over their two ends within 0.008 eV of this program's on average (1.0% of their mean size), and 0.04 eV at worst."], "outcome": "The top is a saddle that was converged on DFT's forces, with a negative curvature along its mode. DFT relaxations from its two sides gave the structures before and after it. Those could stop at 0.05 eV/Å, so either may be a shelf and no true minimum.", "top_above_the_reactants_eV": {"covered": {"rev-vdW-DF2": 1.28, "r²SCAN+rVV10": 1.33, "optB88-vdW": 1.3, "RPBE": 1.37, "range": "0.09 eV, 7% of their mean size (0.05 eV without RPBE)"}, "clean": {"rev-vdW-DF2": 1.02, "r²SCAN+rVV10": 0.99, "optB88-vdW": 1.22, "RPBE": 1.53}}, "top_above_the_free_molecule_eV": {"covered": {"rev-vdW-DF2": -0.76, "r²SCAN+rVV10": -1.46, "optB88-vdW": -0.74, "RPBE": 0.96, "range": "2.42 eV, 247% of their mean size (0.72 eV without RPBE)", "signs": "differ, but only by RPBE's"}, "clean": {"rev-vdW-DF2": -1.97, "r²SCAN+rVV10": -2.58, "optB88-vdW": -1.78, "RPBE": 0.57}}, "rise_of_the_top_from_the_clean_face_eV": {"rev-vdW-DF2": 1.2, "r²SCAN+rVV10": 1.12, "optB88-vdW": 1.04, "RPBE": 0.39, "range": "0.81 eV, 86% of their mean size (0.16 eV without RPBE)", "signs": "agree"}, "rates": {"about": "By transition-state theory, at kT/h over the highest in free energy of the top and the two sides, with no tunnelling, diffusion or count of equivalent paths. Where two fragments meet, a constant is per site, and is to be multiplied by both coverages. The adsorbate's atoms vibrate harmonically on a rigid slab, with imaginary modes and those under 50 cm⁻¹ raised to that, which understates the entropy of what is loosely bound. They leave out the layer's own vibrations and the entropy of its arrangements. The products apart have no energy here, so no rise to them is counted.", "°C": [200, 300, 400], "forward": {"rev-vdW-DF2_zero_point_change_to_the_top_eV": -0.18, "rev-vdW-DF2_prefactor_over_the_top_at_300_°C_per_s": "4.6e+13", "log10_rate_constant_per_s": {"rev-vdW-DF2": [1.8, 4.0, 5.5], "r²SCAN+rVV10": [1.4, 3.6, 5.2], "optB88-vdW": [1.6, 3.8, 5.3], "RPBE": [0.9, 3.2, 4.9], "range": [0.9, 0.8, 0.6], "range_without_RPBE": [0.4, 0.4, 0.3]}}, "from_the_gas": {"about": "Of an ideal gas that is trapped at every collision, and then either leaves or takes this step, on 15 sites a nm².", "collisions_per_site_and_s_at_10_Pa": [4300.0, 3900.0, 3600.0], "log10_chance_per_collision": {"rev-vdW-DF2": [0.0, 0.0, 0.0], "r²SCAN+rVV10": [0.0, 0.0, 0.0], "optB88-vdW": [0.0, 0.0, 0.0], "RPBE": [-13.5, -11.8, -10.7], "range": [13.5, 11.8, 10.7], "range_without_RPBE": [0.0, 0.0, 0.0]}}}, "in_rev-vdW-DF2": {"apart": {"Ir(acac)(CO)2*": "Ir to 2 Si; C to 1 Si (×2)"}, "along_the_path": {"before": {"eV_against_the_top_on_the_structures_mesh": -1.07, "parting_C8–H9_Å": 1.1, "bonded": "Ir to 2 Si; C to 1 Si"}, "top": {"eV_against_the_top_on_the_structures_mesh": 0.0, "parting_C8–H9_Å": 1.65, "bonded": "Ir to 2 Si; C to 1 Si; H to 1 Si"}, "after": {"eV_against_the_top_on_the_structures_mesh": -0.93, "parting_C8–H9_Å": 3.2, "bonded": "Ir to 2 Si; C to 1 Si; H to 1 Si"}}, "at_the_top": {"bonds_to_the_slab_Å": {"Ir1–Si(l)": [2.46, 2.47], "C8–Si(l)": [1.86], "H9–Si(l)": [1.76]}, "own_bonds_Å": {"C2–C6": 1.49, "Ir1–O7": 2.15, "C6–O7": 1.26, "C6–C8": 1.47, "C8–C10": 1.46, "C10–C11": 1.5, "C10–O15": 1.26, "Ir1–C16": 1.84, "C16–O17": 1.15, "Ir1–C18": 1.96, "C18–O19": 1.15}, "bader_charge_e": -1.02, "bader_charges_e": {"Ir1": 0.3, "C2": -0.0, "C6": 0.84, "O7": -1.1, "C8": -0.8, "C10": 0.84, "C11": -0.0, "O15": -1.09, "C16": 0.99, "O17": -1.1, "C18": 1.02, "O19": -1.08}, "work_function_eV": {"the_layer_alone": 5.2, "with_it": 4.53}, "wavenumbers_cm-1": "1261i 18 40 47 65 70 84 89 95 103 109 117 123 130 153 196 226 258 340 375 387 400 415 473 495 506 520 545 554 641 651 877 885 922 969 983 1006 1018 1118 1199 1254 1321 1329 1383 1391 1398 1414 1439 1516 2019 2053 2923 2925 2975 2995 3036 3055", "structure_Å": "Ir1 0.00 0.00 3.74; C2 -3.26 2.93 4.16; H3 -4.03 2.16 4.31; H4 -3.09 3.48 5.10; H5 -3.60 3.68 3.42; C6 -1.96 2.34 3.74; O7 -1.85 1.09 3.74; C8 -0.85 3.26 3.45; H9 -1.48 4.76 3.16; C10 0.32 3.08 4.30; C11 1.37 4.15 4.32; H12 1.59 4.42 5.37; H13 1.07 5.05 3.76; H14 2.30 3.75 3.89; O15 0.49 2.04 4.99; C16 1.65 -0.80 3.96; O17 2.68 -1.27 4.16; C18 -0.88 -1.09 5.11; O19 -1.33 -1.84 5.85; Si(l) -0.56 -1.37 1.77; Si(l) 1.00 0.92 1.69; Si(l) -0.54 3.31 1.62; Si(l) -1.96 5.75 1.80"}}, "run_times": ["a search for a fragment's layers with the learned potential PET-MAD (179 atoms): 1,794 s on 16 vCPUs (AMD EPYC).", "anneals by molecular dynamics, and relaxations with a learned potential, and not DFT (162 atoms): 103 s on one shared H100.", "relaxations with a learned potential, and not DFT (162 atoms): 1 s on one shared H100.", "rev-vdW-DF2 relaxation of a slab in our DFT code, 4 runs (162 atoms): 174 to 242 s each on 16 vCPUs (AMD EPYC, Intel Xeon).", "a run of our DFT code that needed more memory, 3 runs (162 to 181 atoms): 248 to 1,106 s each on 16 vCPUs (Intel Xeon).", "rev-vdW-DF2 single point on a slab in our DFT code, with a search for lower electronic states, 3 runs (162 to 181 atoms): 625 to 1,292 s each on 32 vCPUs (AMD EPYC, Intel Xeon).", "a search for a fragment's poses with the learned potential PET-MAD (181 atoms): 5,203 s on 16 vCPUs (AMD EPYC).", "a search for a step's saddles with the learned potential PET-MAD (181 atoms): 2,497 s on 16 vCPUs (Intel Xeon).", "rev-vdW-DF2 search for a saddle and its ends in our DFT code, with the learned potential PET-MAD choosing the steps (181 atoms): 4,024 s on 16 vCPUs (AMD EPYC).", "r²SCAN+rVV10 single point on a slab in our DFT code, with a search for lower electronic states, 2 runs (162 to 181 atoms): 712 to 1,464 s each on 16 vCPUs (AMD EPYC, Intel Xeon).", "optB88-vdW single point on a slab in our DFT code, with a search for lower electronic states, 2 runs (162 to 181 atoms): 211 to 249 s each on 16 vCPUs (AMD EPYC).", "RPBE single point on a slab in our DFT code, with a search for lower electronic states, 2 runs (162 to 181 atoms): 132 to 221 s each on 16 vCPUs (AMD EPYC).", "rev-vdW-DF2 single point on a slab in our DFT code, with a search for lower electronic states (162 atoms): 105 s on 16 vCPUs (AMD EPYC).", "rev-vdW-DF2 force constants of an adsorbate by finite differences in our DFT code, 4 runs (181 atoms): 1,613 to 2,305 s each on 16 vCPUs (AMD EPYC)."]}